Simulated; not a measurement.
{"title": "On CoCl₂(10-14), one Co atom takes 2 H in exchange for the surface's halide", "sort": "ligand exchange", "process": "A model of a step in thermal atomic layer etching. Materials and reagents are varied systematically, so this pair needn't be a known or workable etch.", "surface": "CoCl₂(10-14). The reacting atom is one of the top Co atoms, chosen for its low coordination. It starts with 5 Cl as neighbours, of which no Cl is terminal.", "notation": "Each energy is that of its equation's right side less the left, so it's negative where energy is released. What isn't in square brackets is a gas.", "series": [{"series": "On chlorides, heavier halides and chlorinated surfaces, a metal atom takes 2 H in exchange for the surface's halide", "what_changes": "the surface", "here": "CoCl₂(10-14)"}, {"series": "On the (10-14) face of a dichloride of the CdCl₂ type, a metal atom takes 2 H in exchange for the surface's halide", "what_changes": "the compound", "here": "CoCl₂"}, {"series": "On CoCl₂(10-14), one Co atom takes 2 of an anionic ligand in exchange for the surface's halide", "what_changes": "the ligand", "here": "H"}, {"series": "On CoCl₂(10-14), one Co atom takes one H after another", "what_changes": "their number", "here": 2}, {"series": "On chlorides, heavier halides and chlorinated surfaces, a metal atom takes as many H as its valence", "what_changes": "the surface", "here": "CoCl₂(10-14)"}], "method": {"slab": "The slab was cut from the crystal, at r²SCAN+rVV10's lattice, as a stoichiometric and nonpolar one whose ending the learned potential PET-MAD chose. Both its sides were relaxed in r²SCAN+rVV10 before its lowest atoms were held. Its ions start in high spin, all parallel. The searches for lower electronic states keep that order, and no Hubbard U is used. For this record DFT relaxed all but the 18 held atoms of the slab's 72 (Co₂₄Cl₄₈), in a periodic cell of 12.70 by 12.70 Å at 67° (1.49 nm²) that is 27.5 Å high.", "dft": "Plane-wave PAW DFT in our DFT code, with a cutoff of 570 eV (around which the plane waves fade out), the Γ point alone, Gaussian smearing of 0.02 eV and a dipole correction. Each gas is one molecule in a box, at the same cutoff. Structures were converged on r²SCAN+rVV10's own forces, to 0.03 eV/Å unless a doubt says otherwise, by our optimiser, in which a learned potential only chooses the next point. Each energy is then a single point with a search for lower electronic states, magnetic ones included. The values in HSE06-D3(BJ), rev-vdW-DF2, RPBE and ωB97M-V are such single points on r²SCAN+rVV10's structures, and not those methods' own minima or saddles. RPBE has no dispersion term, so can put a state that dispersion binds, as it does a large adsorbed molecule, far too high.", "search": "Each changed surface was searched with the potential PET-MAD-S 1.6, learned from r²SCAN without spin, with D3(BJ) added, in 288 to 576 relaxations from random starts, short hot dynamics, ligands placed anew and hops of anions. That potential was shown Mg in place of Co, and Zn for the reacting atom, and in a second search Co itself there, for low spin. The lowest forms were then annealed and ranked again by a second learned potential, for further starts. Only forms in which every ligand is whole and bonded to the reacting atom, and no other metal atom has moved by over 1.6 Å, were counted. Those counts include a deeper search, from new starts and with more moves of anions, for the surface with 2 H on its Co atom and 2 Cl fewer and the surface without its Co atom and 2 Cl. The vacancy was also searched without the limit on moves, which gained 0.1 eV at most. More starts were then made from these states' forms and their relatives' (with other ligands, or more or fewer, on this slab or a like one), and most were first relaxed and ranked with a second learned potential. Such a start led DFT to the given form of [the surface with 1 H on its Co atom and 1 Cl fewer] and [the surface with 2 H on its Co atom and 2 Cl fewer]. This record's counts and times leave out that ranking, and the starts that weren't kept. Molecules' shapes and spins were searched with the learned potential OrbMol-v2. DFT relaxed the lowest one or few of each, and its own lowest is given. A lower form may exist.", "crystal": "The bulk crystal is CoCl₂ in the space group R-3m, relaxed in r²SCAN+rVV10, with a 7×7×7 mesh of k-points. It starts as a ferromagnet, and its largest moment in μB ends at 2.7 in HSE06-D3(BJ), 2.5 in RPBE, 2.5 in rev-vdW-DF2, 2.6 in r²SCAN+rVV10 and 2.7 in ωB97M-V."}, "known_errors": ["This sort missed our check against the temperatures at which chlorosilanes and TiCl₄ begin to etch fluoride powders, which tests only an order. Over 17 cases, the energy of an atom's whole removal from one flat face in r²SCAN+rVV10 put 28 of 38 like pairs (74%) in the measured order, where the mark was 75% and chance gives 50%. Those cases rest on seven slabs, and no other ligand or sort of surface was tested.", "A search with twice the effort and another seed led DFT to a form of one of the changed surfaces over 0.1 eV lower in 11 of 46 repeated cases (by up to 1.33 eV). Those repeats were made without any deeper search. On halides, slabs with 1.5 to 2.1 times the atoms changed 12 cases' energies by 0.076 eV on average (2.1% of their mean size), and by at most 0.22. VASP, on the same structures and where it found the same total moments, changed 26 cases' energies by 0.035 eV on average (1.3% of their mean size), and by at most 0.18. A finer k-mesh changed 24 cases' energies by 0.007 eV on average (0.2% of their mean size), and by at most 0.08.", "With two or more ligands on the atom, one search alone can miss a far lower form. ", "Molecules and crystals passed our check of the changes between like cases, against measured or tabulated enthalpies, which include the vibrations that these energies lack. r²SCAN+rVV10's mean errors, with their shares of the enthalpies' mean size, were 0.17 eV (5%) for 19 sublimations of halides, 0.10 eV (9%) for 13 gaseous dimers and adducts, 0.31 eV (33%) for 9 gas reactions that each exchange two to four F for Cl (half of it from InF₃ alone) and 0.33 eV (35%) for 4 reactions that form gaseous acetylacetonates. In the first two groups its values mostly lie above the enthalpies. On r²SCAN+rVV10's structures the four shares were 4, 8, 50 and 52% in HSE06-D3(BJ); 11, 10, 39 and 46% in rev-vdW-DF2; 43, 42, 41 and 53% in RPBE; 4, 5, 35 and 24% in ωB97M-V.", "Energies are electronic ones, extrapolated to no smearing, with no zero-point, thermal or entropy terms and no spin–orbit coupling. They hold for this slab and coverage, and the slab's size wasn't varied for this case.", "These are differences between minima. No barrier was calculated, nor any decomposition of the ligands, and each gas is the one written molecule, though some would condense or form larger ones."], "doubts": ["Some of these results are doubtful; see the notes after them."], "values": [{"quantity": "energy to take up the last ligand from its acid", "definition": "[the surface with 1 H on its Co atom and 1 Cl fewer] + H₂ → [the surface with 2 H on its Co atom and 2 Cl fewer] + HCl", "eV": {"r²SCAN+rVV10": 1.23, "HSE06-D3(BJ)": 1.9, "rev-vdW-DF2": 0.56, "RPBE": 0.18}, "agreement": "The 3 methods with dispersion agree on the sign, and span 1.34 eV, or 109% of r²SCAN+rVV10's value. RPBE, without dispersion, has the same sign as r²SCAN+rVV10."}, {"quantity": "energy for the atom to leave with its ligands", "definition": "[the surface with 2 H on its Co atom and 2 Cl fewer] → [the surface without its Co atom and 2 Cl] + CoH₂", "eV": {"r²SCAN+rVV10": 3.24, "HSE06-D3(BJ)": 2.52, "rev-vdW-DF2": 3.65, "RPBE": 2.84}, "agreement": "The 3 methods with dispersion agree on the sign, and span 1.13 eV, or 35% of r²SCAN+rVV10's value. RPBE, without dispersion, has the same sign as r²SCAN+rVV10."}, {"quantity": "energy for the atom to leave as its plain halide", "definition": "[the starting surface] → [the surface without its Co atom and 2 Cl] + CoCl₂", "eV": {"r²SCAN+rVV10": 2.85, "HSE06-D3(BJ)": 3.03, "rev-vdW-DF2": 2.12, "RPBE": 0.88, "ωB97M-V": 3.11}, "agreement": "The 4 methods with dispersion agree on the sign, and span 0.99 eV, or 35% of r²SCAN+rVV10's value. RPBE, without dispersion, has the same sign as r²SCAN+rVV10."}, {"quantity": "energy of the whole removal from this site", "definition": "[the starting surface] + 2 H₂ → [the surface without its Co atom and 2 Cl] + CoH₂ + 2 HCl", "eV": {"r²SCAN+rVV10": 6.22, "HSE06-D3(BJ)": 6.17, "rev-vdW-DF2": 5.38, "RPBE": 3.94, "ωB97M-V": 6.28}, "agreement": "The 4 methods with dispersion agree on the sign, and span 0.90 eV, or 14% of r²SCAN+rVV10's value. RPBE, without dispersion, has the same sign as r²SCAN+rVV10."}, {"quantity": "energy of the whole removal from the bulk crystal", "definition": "[one Co atom's share of the bulk crystal] + 2 H₂ → CoH₂ + 2 HCl", "eV": {"r²SCAN+rVV10": 5.67, "HSE06-D3(BJ)": 5.49, "rev-vdW-DF2": 5.15, "RPBE": 3.83, "ωB97M-V": 5.55}, "agreement": "The 4 methods with dispersion agree on the sign, and span 0.52 eV, or 9% of r²SCAN+rVV10's value. RPBE, without dispersion, has the same sign as r²SCAN+rVV10."}], "notes": ["In the search for the surface with 2 H on its Co atom and 2 Cl fewer, DFT met a form 0.21 eV lower in which a ligand broke up or bonded to another atom than a metal's. That form was passed over, so the state may be metastable.", "With 2 H, 1 H lies under the surface, and no way there was calculated. So that state's energy isn't that of binding on top.", "In RPBE and rev-vdW-DF2 a slab has next to no gap where r²SCAN+rVV10 gives it one, so those values are less sure.", "HSE06-D3(BJ)'s values are less sure, since the program warned of the starting surface, the surface with 1 H on its Co atom and 1 Cl fewer, the surface with 2 H on its Co atom and 2 Cl fewer and the surface without its Co atom and 2 Cl (dispersion reference change).", "D3's coefficients for Co switch near these structures, by a step of about 0.05 eV for each such atom, so HSE06-D3(BJ)'s values, and any that build on them, are less sure."], "states": {"about": "All of these are r²SCAN+rVV10's, unless a key names another method. An atom's number is its place in the cell, and a bonded neighbour is any atom within about 1.3 times the sum of the covalent radii. Atoms' moments are Hirshfeld's. A slab's gap and edges are those of the whole thin slab at its k-points, surface states and underside included, so they aren't the material's own. Where a molecule has no bound empty level, its LUMO is a state of its box. The dipole is the whole cell's, and is positive where its positive end is on top. Numbers differ from state to state. Positions are those of the reacting atom, its ligands and their bonded neighbours, or of the atoms around a vacancy, with the vacuum along +z.", "each": [{"state": "the starting surface", "formula": "Co₂₄Cl₄₈", "bonded_neighbours_Å": {"Co15": "Cl63 2.32, Cl62 2.32, Cl44 2.35, Cl60 2.49, Cl45 2.49"}, "bonds_that_tie_it_to_the_surface_Å": {"Co15": [2.32, 2.32, 2.35, 2.49, 2.49]}, "bader_charges_e": {"Co15": 1.21}, "moments_muB": {"cell": 72.0, "Co15": 2.64, "sizes on the other Co": "2.62 to 2.64"}, "gap_eV": {"r²SCAN+rVV10": 1.56, "HSE06-D3(BJ)": 3.9}, "band_edges_from_the_vacuum_eV": {"r²SCAN+rVV10": {"highest_filled": -6.66, "lowest_empty": -5.1}, "HSE06-D3(BJ)": {"highest_filled": -7.62, "lowest_empty": -3.72}}, "dipole_e_Å": 0.01, "positions_Å": "Co15 14.56 9.95 13.64; Cl44 14.70 9.74 11.30; Cl45 14.06 7.51 13.74; Cl60 17.00 9.46 13.74; Cl62 15.25 12.11 14.14; Cl63 12.31 10.15 14.15"}, {"state": "the surface with 1 H on its Co atom and 1 Cl fewer", "formula": "Co₂₄HCl₄₇", "other_starts_relaxed_by_dft_lie_higher_by_eV": [0.09, 0.13, 0.13, 0.13, 0.38, 0.62], "bonded_neighbours_Å": {"Co15": "H72 1.76, Cl44 2.35, Cl61 2.37, Cl62 2.37, Cl45 2.48"}, "bonds_that_tie_it_to_the_surface_Å": {"Co15": [2.35, 2.37, 2.37, 2.48]}, "ligands'_bonds_to_metal_atoms_Å": ["H: H72–Co15 1.76, H72–Co24 1.71"], "rise_from_its_starting_place_Å": -0.15, "bader_charges_e": {"Co15": 1.16, "H72": -0.46}, "moments_muB": {"cell": 72.0, "Co15": 2.67, "sizes on the other Co": "2.61 to 2.64"}, "gap_eV": {"r²SCAN+rVV10": 0.9, "HSE06-D3(BJ)": 3.02}, "dipole_e_Å": 0.0}, {"state": "the surface with 2 H on its Co atom and 2 Cl fewer", "formula": "Co₂₄H₂Cl₄₆", "other_starts_relaxed_by_dft_lie_higher_by_eV": [0.35, 0.35, 0.67, 0.68, 0.73, 0.76, 0.91], "bonded_neighbours_Å": {"Co15": "H72 1.66, H71 1.71, Cl61 2.33, Cl60 2.34, Cl58 2.45"}, "bonds_that_tie_it_to_the_surface_Å": {"Co15": [2.33, 2.34, 2.45]}, "ligands'_bonds_to_metal_atoms_Å": ["H: H71–Co7 1.67, H71–Co15 1.71", "H: H72–Co7 1.57, H72–Co15 1.66"], "rise_from_its_starting_place_Å": -0.6, "bader_charges_e": {"Co15": 1.0, "H71": -0.38, "H72": -0.25, "sum over the ligands": -0.62}, "moments_muB": {"cell": 70.0, "Co15": 2.21, "sizes on the other Co": "1.76 to 2.64"}, "gap_eV": {"r²SCAN+rVV10": 0.9, "HSE06-D3(BJ)": 3.15}, "band_edges_from_the_vacuum_eV": {"r²SCAN+rVV10": {"highest_filled": -6.05, "lowest_empty": -5.15}, "HSE06-D3(BJ)": {"highest_filled": -7.02, "lowest_empty": -3.87}}, "dipole_e_Å": -0.01, "positions_Å": "Co7 14.42 7.58 11.31; Co15 14.62 9.33 13.03; Cl58 16.98 9.20 13.69; Cl60 14.92 11.61 13.46; Cl61 12.83 9.13 14.50; H71 14.96 9.16 11.37; H72 14.46 7.69 12.88"}, {"state": "H₂", "formula": "H₂", "bonded_neighbours_Å": {"H1": "H2 0.74"}, "bader_charges_e": {"H1": 0.0, "H2": 0.0}}, {"state": "HCl", "formula": "HCl", "bonded_neighbours_Å": {"H1": "Cl2 1.28"}, "bader_charges_e": {"H1": 0.29, "Cl2": -0.29}}, {"state": "the surface without its Co atom and 2 Cl", "formula": "Co₂₃Cl₄₆", "other_starts_relaxed_by_dft_lie_higher_by_eV": [0.93], "bonded_neighbours_Å": {"Cl43": "Co7 2.34, Co23 2.34", "Cl59": "Co10 2.22, Co23 2.44", "Cl60": "Co16 2.22, Co7 2.44", "Co23": "Cl43 2.34, Cl53 2.43, Cl59 2.44, Cl56 2.50, Cl50 2.50, Cl48 2.52", "Co7": "Cl43 2.34, Cl53 2.43, Cl60 2.44, Cl45 2.50, Cl32 2.51, Cl30 2.52", "Co10": "Cl59 2.22, Cl58 2.27, Cl57 2.29, Cl56 2.29", "Co16": "Cl60 2.22, Cl61 2.27, Cl47 2.29, Cl45 2.29"}, "moments_muB": {"cell": 69.0, "sizes on the other Co": "2.60 to 2.64"}, "gap_eV": {"r²SCAN+rVV10": 1.39, "HSE06-D3(BJ)": 3.7}, "dipole_e_Å": 0.09, "positions_Å": "Co7 14.15 7.48 11.44; Co10 18.08 11.65 13.58; Co16 11.62 7.37 13.58; Co23 16.99 9.37 11.44; Cl43 14.69 9.75 11.33; Cl59 17.01 9.72 13.85; Cl60 13.81 7.60 13.85"}, {"state": "CoH₂", "formula": "CoH₂", "other_starts_relaxed_by_dft_lie_higher_by_eV": [0.41], "bonded_neighbours_Å": {"Co1": "H3 1.56, H2 1.56"}, "bader_charges_e": {"Co1": 0.76, "H2": -0.38, "H3": -0.38}, "moments_muB": {"molecule": 3.0, "Co1": 2.84}, "homo_lumo_gap_eV": {"r²SCAN+rVV10": 2.25, "HSE06-D3(BJ)": 3.58}, "positions_Å": "Co1 8.08 7.68 8.41; H2 8.65 9.09 8.74; H3 7.36 6.92 7.26"}, {"state": "CoCl₂", "formula": "CoCl₂", "bonded_neighbours_Å": {"Co1": "Cl2 2.06, Cl3 2.06"}, "bader_charges_e": {"Co1": 1.06, "Cl3": -0.53}, "moments_muB": {"molecule": 3.0, "Co1": 2.58, "Cl2": 0.21, "Cl3": 0.21}}]}, "notes_on_the_results": {"doubts": ["In the surface with 2 H on its Co atom and 2 Cl fewer, the moment of Co7 (now 1.8 μB) has changed size, so electrons have moved or paired, which the equation doesn't show.", "In the surface with 2 H on its Co atom and 2 Cl fewer two Co atoms are only 2.46 Å apart, against 3.49 at the start, so they may have bonded."]}, "run_times": ["r²SCAN+rVV10 relaxation in our DFT code, with the learned potential PET-MAD choosing the steps, 23 runs (69 to 72 atoms): 333 to 4,959 s each on 16 vCPUs (AMD EPYC, AMD EPYC 9755, Intel Xeon).", "r²SCAN+rVV10 single point in our DFT code, with a search for lower electronic states, 23 runs (69 to 72 atoms): 234 to 1,410 s each on 16 vCPUs (AMD EPYC, AMD EPYC 9755, AMD EPYC 9R45, Intel Xeon, Intel Xeon 6975P-C).", "search for low forms with the learned potential PET-MAD and D3(BJ), 9 runs (69 to 72 atoms): 329 to 1,533 s each on 16 vCPUs (AMD EPYC, Intel Xeon).", "search for low forms with the learned potential PET-MAD and D3(BJ) (72 atoms): 906 s on 32 vCPUs (Intel Xeon).", "rev-vdW-DF2 single point in our DFT code, with a search for lower electronic states, 5 runs (69 to 72 atoms): 100 to 523 s each on 16 vCPUs (AMD EPYC, AMD EPYC 9755).", "RPBE single point in our DFT code, with a search for lower electronic states, 5 runs (69 to 72 atoms): 73 to 260 s each on 16 vCPUs (AMD EPYC, AMD EPYC 9755).", "HSE06-D3(BJ) single point in our DFT code, with a search for lower electronic states, 4 runs (69 to 72 atoms): 38 to 62 s each on one H100.", "ωB97M-V single point in our DFT code, with a search for lower electronic states, 3 runs (69 to 72 atoms): 124 to 126 s each on one H200.", "anneals by molecular dynamics, and relaxations with a learned potential, and not DFT, 4 runs (69 to 72 atoms): 82 to 155 s each on one shared H100.", "search for a molecule's low forms with the learned potential OrbMol-v2, 4 runs (2 to 3 atoms): 9 to 26 s each on 8 vCPUs (AMD EPYC).", "r²SCAN+rVV10 relaxation of a molecule in our DFT code, with the learned potential OrbMol-v2 choosing the steps, 5 runs (2 to 3 atoms): 10 to 332 s each on 16 vCPUs (AMD EPYC, Intel Xeon).", "r²SCAN+rVV10 single point of a molecule in our DFT code, with a search for lower electronic states, 5 runs (2 to 3 atoms): 37 to 263 s each on 8 vCPUs (AMD EPYC, Intel Xeon).", "rev-vdW-DF2 single point of a molecule in our DFT code, with a search for lower electronic states, 4 runs (2 to 3 atoms): 16 to 140 s each on 8 vCPUs (AMD EPYC, Intel Xeon).", "RPBE single point of a molecule in our DFT code, with a search for lower electronic states, 4 runs (2 to 3 atoms): 8 to 84 s each on 8 vCPUs (AMD EPYC, Intel Xeon).", "HSE06-D3(BJ) single point of a molecule in our DFT code, with a search for lower electronic states, 3 runs (2 to 3 atoms): 17 to 195 s each on 8 vCPUs (AMD EPYC, Intel Xeon).", "ωB97M-V single point of a molecule in our DFT code, with a search for lower electronic states, 2 runs (2 atoms): 60 to 71 s each on 8 vCPUs (AMD EPYC).", "a run of our DFT code that needed more memory (3 atoms): 157 s on 8 vCPUs (AMD EPYC).", "ωB97M-V single point of a molecule in our DFT code, with a search for lower electronic states (3 atoms): 160 s on 16 vCPUs (AMD EPYC).", "HSE06-D3(BJ) single point of a molecule in our DFT code, with a search for lower electronic states (3 atoms): 17 s on one H200.", "ωB97M-V single point of a molecule in our DFT code, with a search for lower electronic states (3 atoms): 27 s on one H200.", "HSE06-D3(BJ) single point in our DFT code, with a search for lower electronic states (69 atoms): 52 s on one H200.", "r²SCAN+rVV10 single point of the bulk crystal in our DFT code, with a search for lower electronic states (3 atoms): 8 s on 16 vCPUs (AMD EPYC).", "rev-vdW-DF2 single point of the bulk crystal in our DFT code, with a search for lower electronic states (3 atoms): 6 s on 16 vCPUs (AMD EPYC).", "RPBE single point of the bulk crystal in our DFT code, with a search for lower electronic states (3 atoms): 6 s on 16 vCPUs (AMD EPYC).", "HSE06-D3(BJ) single point of the bulk crystal in our DFT code, with a search for lower electronic states (3 atoms): 100 s on 16 vCPUs (AMD EPYC).", "ωB97M-V single point of the bulk crystal in our DFT code, with a search for lower electronic states (3 atoms): 30 s on one H200."]}